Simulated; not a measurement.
{"formula": "ScPtCu", "space_group": "Cmcm", "property": "optical response and colour of a metal", "method": {"name": "r²SCAN", "program": "dft", "known_error": "In our tests on 21 metals, its reflectance near 633 nm missed the measured one by 4 percentage points in the median, but by 19 to 28 in copper, TiN and AuAl₂, and in an earlier test by 38 in VN."}, "notes": ["The spectrum is that of independent particles, without local fields or spin–orbit coupling. The free electrons' damping isn't calculated, but taken as 0.1 eV. The transitions between bands are smeared by 0.1 eV, and their lifetimes, which would smooth peaks and dips, are left out.", "A reflectance is a flat surface's at normal incidence, and the colour is that of its mirror reflection in daylight. They and ε are means over polarisations. The film is free-standing and has that mean ε, and the sunlight is AM1.5G. The sphere is far smaller than the wavelength, and a value for a range is a mean over photon energy. The dip is the lowest clear local minimum from 390 to 750 nm, and its place is only rough.", "r²SCAN puts the filled d bands of Cu too high, so any transitions from them begin too low, in a true metal by some tenths of an eV.", "The lowest plasmon is taken as the first energy at which ε₁ rises through zero with an ε₂ under 2, or under 5 if that zero is sharp. The strongest peak of energy loss can lie far higher. Over 8 eV ε₁ often grazes zero, so the plasmon can be many eV wide, and another zero could have counted. Its energy hasn't been tested against measurement."], "structure": {"cell": {"a": 3.685, "b": 12.495, "c": 4.037}, "sites": [["Sc", "4c", 0, 0.0959, 0.25], ["Pt", "4c", 0, 0.413, 0.25], ["Cu", "4c", 0, 0.7518, 0.25]], "relaxed_in": "r²SCAN", "starting_structure": "a calculated one from the Alexandria database"}, "values": {"unscreened_plasma_energy_of_free_electrons_eV": 4.8, "least_unscreened_plasma_energy_over_polarisations_eV": 3.36, "polarisation_of_plasmon_and_onset": "along a", "lowest_plasmon_eV": 13.11, "interband_onset_eV": null, "reflectance_percent": {"450 nm": 43, "550 nm": 45, "633 nm": 44, "650 nm": 44}, "permittivity_at_633_nm": {"ε1": 5.9, "ε2": 15}, "dip_in_reflectance": {"wavelength_nm": 420, "reflectance_percent": 42}, "interband_ε2": {"0.5 eV": 24, "0.75 eV": 15, "1 eV": 16, "1.25 eV": 20, "1.5 eV": 19, "2 eV": 16, "3 eV": 14, "5 eV": 11}, "colour_CIELAB": {"L*": 73, "a*": -1, "b*": 2, "C*": 2}, "sunlight_absorbed_by_an_opaque_piece_percent": 47, "daylight_through_a_10_nm_film_percent": 28, "width_of_hyperbolic_range_eV": 0.1, "absorption_of_a_small_sphere_in_water_um2_per_um3": {"400 to 700 nm": 14, "700 to 1350 nm": 6.9}, "mean_interband_ε2_from_800_to_2500_nm": 18}, "ground_state": {"method": "r²SCAN", "program": "dft", "energy_above_hull_meV_per_atom": 66, "magnetic_order": "none"}, "notes_on_the_results": {"notes": ["The free electrons' plasma energy is 4.80 eV (6.1 along a, 3.4 along b and 4.5 along c). The plasmon is given for light polarised along a, where the crystal conducts best. That polarisation's ε₁ first rises through zero at 1.84 eV, but with an ε₂ of 9.1 that is too damped to count as a plasmon. The lowest zero that is sharp, or has little loss, is the plasmon at 13.11 eV.", "Up to 8 eV, the mean ε₂ of the transitions between bands has a local peak of 21 at 1.4 eV. For light polarised along a, the ε₂ of the transitions between bands is already over 1 at 0.3 eV, the lowest energy that is looked at, so no onset is given. A clear window, in which it stays under 1 just above the plasmon, is looked for only where the plasmon lies under 5 eV.", "At 633 nm, by axis, ε is 1.6 + 10i along a, 6.9 + 14i along b and 9.1 + 22i along c. Depending on the polarisation, it reflects 39% along a, 42% along b and 51% along c, a contrast of 12 points.", "The absorption of a small sphere of it in water has no strong, clear peak between 0.5 and 5 eV, but rises to 47 μm² per μm³ by 5 eV. The sphere's plasmon needs ε₁ near −3.5 and a small ε₂.", "From 1.11 eV to 1.21 eV the crystal is hyperbolic: ε₁ is negative for one polarisation and positive for another, and in both larger in size than ε₂. The loss matters least at 1.16 eV, where ε is −20 + 17i along a, 12 + 28i along b and 14 + 13i along c. Its lower end is set by the positive ε₁, and just beyond it ε is 10 + 11i along c. Its upper end is set by the positive ε₁, and just beyond it ε is 17 + 17i along c."]}, "run_times": {"this_property": ["r²SCAN single point with independent-particle optics (6 atoms, 672 k-points, 336-point k-mesh for the optics, 99 bands, k·p interpolation between the k-points): 57 s on 4 vCPUs (AMD EPYC)."]}}